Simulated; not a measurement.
{"formula": "Ni2Zr3B2N3", "space_group": "I4/mmm", "property": "electric field gradients and quadrupole couplings", "method": {"name": "r²SCAN", "program": "our DFT code", "known_error": "In our tests on 74 crystals, none a known magnet or with a U, 83 quadrupole couplings lay typically 10% from the measured ones, but small ones can be far off, and in four salts with nearly degenerate d orbitals Fe's Mössbauer splittings were mostly 1.6 to 3 times too large."}, "notes": ["The gradients are for atoms at rest. Vzz is the tensor's principal value of largest size. A coupling is the size of eQVzz/h, for the isotope's tabulated quadrupole moment Q (Stone, IAEA, INDC(NDS)-0833, 2021). A site's number counts its element's sites in the structure's order.", "The gradient at Ni is less sure than the known error says. In our repeats of gradients over 0.3 × 10²¹ V/m² that passed our other checks, our DFT code's and VASP's sizes differed by over a quarter at 17 of 48 sites of Ni and 12 of 44 of Ir, against 4% of all others.", "The gradients are those of the magnetic state, whose order, uneven filling of the orbitals or slight distortion can give a site a gradient or an asymmetry that the structure's symmetry forbids. Where it makes a site's atoms differ, the largest is given. An NQR line leaves out the hyperfine field of that order, which would split it."], "caution": "Some of these results are doubtful; see the notes after them.", "values": {"sites": {"Ni": {"Vzz_1e21_V_per_m2": -1.32, "asymmetry": 0.0, "isotope": "61Ni", "quadrupole_coupling_size_MHz": 5.16, "highest_NQR_line_MHz": 2.58}, "Zr1": {"Vzz_1e21_V_per_m2": -10.4, "asymmetry": 0.0, "isotope": "91Zr", "quadrupole_coupling_size_MHz": 44.1, "highest_NQR_line_MHz": 13.2}, "Zr2": {"Vzz_1e21_V_per_m2": -1.93, "asymmetry": 0.0, "isotope": "91Zr", "quadrupole_coupling_size_MHz": 8.23, "highest_NQR_line_MHz": 2.47}, "B": {"Vzz_1e21_V_per_m2": -0.66, "asymmetry": 0.0, "Vzz_axis": "along c (towards a neighbouring N)", "isotope": "11B", "quadrupole_coupling_size_MHz": 0.644, "highest_NQR_line_MHz": 0.322}, "N1": {"Vzz_1e21_V_per_m2": 1.44, "asymmetry": 0.0, "isotope": "14N", "quadrupole_coupling_size_MHz": 0.711, "highest_NQR_line_MHz": 0.534}, "N2": {"Vzz_1e21_V_per_m2": -2.28, "asymmetry": 0.0, "isotope": "14N", "quadrupole_coupling_size_MHz": 1.13, "highest_NQR_line_MHz": 0.845}}}, "structure": {"cell": {"a": 3.315, "c": 19.348}, "sites": [["Ni", "4d", 0, 0.5, 0.25], ["Zr", "2a", 0, 0, 0], ["Zr", "4e", 0, 0, 0.3721], ["B", "4e", 0, 0, 0.1875], ["N", "2b", 0, 0, 0.5], ["N", "4e", 0, 0, 0.1104]], "relaxed_in": "r²SCAN", "starting_structure": "a calculated one from the Alexandria database"}, "ground_state": {"method": "r²SCAN", "program": "our DFT code", "energy_above_hull_meV_per_atom": 51, "magnetic_order": "antiferromagnetic"}, "notes_on_the_results": {"notes": ["By Löwdin's projections, B's p orbital along the axis of Vzz holds 0.87 electrons, and the two across it 0.93 each on average. These counts move charge from anions to cations, so they compare only between sites with like neighbours, and to about 0.03 electron. In our tests an imbalance of under 0.2 electron followed the gradient poorly.", "At Ni, Zr1, Zr2, N1 and N2, a coarser mesh of k-points may change the gradient by up to a quarter, or by 0.04 × 10²¹ V/m² where it is small.", "The remaining notes are on the crystal's structure and ground state.", "DFT often gives a metal weak moments that the real one lacks, so this one's may not be real."]}, "run_times": {"this_property": ["Our DFT code, r²SCAN single point with electric field gradients, 2 runs (20 atoms, spin-polarised): 40 s (900 k-points) and 47 s (484 k-points) on 16 vCPUs.", "Our DFT code, r²SCAN single point (20 atoms, 512 k-points, spin-polarised): 74 s on 16 vCPUs (Intel Xeon).", "Together these used 43 vCPU-minutes."]}}